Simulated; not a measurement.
{"formula": "SrSi2B2O8", "space_group": "Pnma", "property": "thermal expansion", "method": {"name": "the quasi-harmonic approximation to first order (Grüneisen's relation), by finite displacements in r²SCAN", "program": "The DFT code for the forces and stresses, with our own scripts for the phonons and their sums", "known_error": "In our test of r²SCAN on 31 insulators without moments, mostly simple and all bonded in three dimensions, the mean coefficient near 300 K was typically 9% from the measured one, and nine in ten were within 20%, while the seven whose axes were compared, all uniaxial, were typically 1 × 10⁻⁶/K off along an axis and 4 at worst, which a crystal that expands more may exceed."}, "notes": ["The phonons are frozen waves at 2 special wavevectors, in supercells of up to 104 atoms, with the crystal pulled and pushed by up to 0.8%.", "The modes and the stiffness are kept as at 0 K, so above 300 K a real crystal's coefficient usually rises further than these do.", "The full quasi-harmonic approximation, which lets the crystal soften as it swells and here, as a simplification, takes each frequency as a straight line in the strain, tends to overshoot in insulators.", "The listed modes are at the volume of 0 K, and their Grüneisen parameters are for pressure from all sides. A single mode's is less sure than a group's, above all at a low frequency.", "Left out are defects, melting and other changes of phase, and any anharmonicity beyond the modes' shift with strain.", "A mean coefficient is over the directions, and at one temperature unless a range is named. The bulk moduli are Reuss's bound. Those at 0 and 300 K are the static lattice's at those temperatures' volumes, so they have only the softening that comes from swelling. The modes are grouped by frequency, and their Grüneisen parameters are weighted by heat capacity. Those, the thermal pressures and any compliances are at the volume of 0 K with zero-point motion, and the mean coefficient is the thermal pressure over three times the modulus there.", "Wavevectors q are in the reciprocal axes of the conventional cell.", "The remaining notes are on the crystal's structure and ground state.", "The gap in r²SCAN is typically 20 to 30% too narrow, by our tests."], "caution": "Some of these results are doubtful; see the notes after them.", "structure": {"cell": {"a": 8.154, "b": 7.93, "c": 8.94}, "sites": [["Sr", "4c", 0.1127, 0.25, 0.0786], ["Si", "8d", 0.0611, 0.059, 0.6914], ["B", "8d", 0.235, 0.0819, 0.4158], ["O", "4c", 0.3048, 0.25, 0.4124], ["O", "4c", 0.4924, 0.25, 0.8268], ["O", "8d", 0.0895, 0.0726, 0.3213], ["O", "8d", 0.1344, 0.0359, 0.8594], ["O", "8d", 0.2007, 0.0176, 0.568]], "relaxed_in": "r²SCAN", "starting_structure": "a measured one from the Crystallography Open Database"}, "values": {"mean_linear_expansion_at_300_K_1e-6_per_K": 4.6, "expansion_by_axis_at_300_K_1e-6_per_K": {"a": 6.6, "b": 4.9, "c": 2.3}, "thermal_pressure_by_axis_at_300_K_MPa_per_K": {"a": 1.3, "b": 1.8, "c": 1.1}, "compliances_at_0_K_per_TPa": {"S11": 11.3, "S22": 6.32, "S33": 4.98, "S12": -3.8, "S13": -0.86, "S23": -1.21}, "mean_linear_expansion_by_temperature_1e-6_per_K": {"100 K": 1.8, "200 K": 3.5, "300 K": 4.6, "400 K": 5.4, "500 K": 6.0, "700 K": 6.6, "1000 K": 7.0, "1300 K": 7.2}, "mean_linear_expansion_from_300_to_1000_K_1e-6_per_K": 6.3, "fully_quasi_harmonic_expansion_at_300_K_1e-6_per_K": 4.7, "mean_gruneisen_parameter_at_300_K": 0.6, "mean_frequency_by_third_of_the_modes_cm-1": {"lowest": 199, "middle": 529, "highest": 989}, "gruneisen_parameter_by_third_of_the_modes": {"lowest": 0.7, "middle": 0.5, "highest": 0.5}, "part_of_mean_expansion_by_third_of_the_modes_1e-6_per_K": {"lowest": 2.8, "middle": 1.3, "highest": 0.5}, "thermal_pressure_at_300_K_MPa_per_K": 1.3, "zero_point_swelling_percent_of_volume": 0.86, "volume_at_300_K_Å3_per_atom": 11.24, "density_at_300_K_g_per_cm3": 3.33, "static_bulk_modulus_GPa": 92, "bulk_modulus_at_0_K_GPa": 93, "bulk_modulus_at_300_K_GPa": 93, "heat_capacity_at_constant_pressure_at_300_K_J_per_K_mol_atoms": 14.4, "specific_heat_at_300_K_J_per_g_K": 0.637, "calculated_wavevectors": [{"at": "q = (0, 1/2, 0)", "percent_of_zone": 50.0, "modes_as_cm-1_and_gruneisen_parameter": [[73, 1.1], [73, 1.1], [90, 1.0], [90, 1.0], [97, -0.5], [97, -0.5], [104, 0.4], [104, 0.4], [116, 1.0], [116, 1.0], [117, 1.2], [117, 1.2], [123, 0.9], [123, 0.9], [135, 0.5], [135, 0.5], [144, 0.6], [144, 0.6], [145, 2.5], [145, 2.5], [156, 0.7], [156, 0.7], [178, 2.36], [178, 2.36], [181, 0.77], [181, 0.77], [204, 0.89], [204, 0.89], [206, 0.85], [206, 0.85], [217, 0.87], [217, 0.87], [231, 0.22], [231, 0.22], [241, 0.79], [241, 0.79], [251, -0.24], [251, -0.24], [263, 0.65], [263, 0.65], [286, 0.83], [286, 0.83], [305, 0.92], [305, 0.92], [308, 0.34], [308, 0.34], [318, 0.27], [318, 0.27], [341, 0.36], [341, 0.36], [352, 0.15], [352, 0.15], [362, 0.17], [362, 0.17], [362, 0.85], [362, 0.85], [373, 0.43], [373, 0.43], [399, 0.52], [399, 0.52], [403, 0.29], [403, 0.29], [428, 0.69], [428, 0.69], [428, 0.33], [428, 0.33], [447, 0.52], [447, 0.52], [456, 0.34], [456, 0.34], [476, 0.31], [476, 0.31], [492, 0.33], [492, 0.33], [501, 0.44], [501, 0.44], [520, 0.84], [520, 0.84], [521, 0.57], [521, 0.57], [550, 0.65], [550, 0.65], [561, 0.4], [561, 0.4], [577, 0.48], [577, 0.48], [585, 0.6], [585, 0.6], [593, 0.72], [593, 0.72], [608, 0.65], [608, 0.65], [613, 0.43], [613, 0.43], [634, 0.49], [634, 0.49], [681, 0.39], [681, 0.39], [717, 0.45], [717, 0.45], [734, 0.39], [734, 0.39], [735, 0.41], [735, 0.41], [827, 0.6], [827, 0.6], [829, 0.45], [829, 0.45], [866, 0.58], [866, 0.58], [868, 0.69], [868, 0.69], [890, 0.47], [890, 0.47], [902, 0.61], [902, 0.61], [911, 0.53], [911, 0.53], [919, 0.54], [919, 0.54], [936, 0.63], [936, 0.63], [940, 0.66], [940, 0.66], [950, 0.76], [950, 0.76], [956, 0.59], [956, 0.59], [979, 0.62], [979, 0.62], [984, 0.63], [984, 0.63], [988, 0.49], [988, 0.49], [989, 0.64], [989, 0.64], [996, 0.53], [996, 0.53], [1016, 0.46], [1016, 0.46], [1074, 0.51], [1074, 0.51], [1083, 0.45], [1083, 0.45], [1103, 0.28], [1103, 0.28], [1110, 0.49], [1110, 0.49], [1126, 0.45], [1126, 0.45], [1144, 0.31], [1144, 0.31], [1149, 0.44], [1149, 0.44], [1179, 0.21], [1179, 0.21]]}, {"at": "q = (1/2, 1/2, 0)", "percent_of_zone": 50.0, "modes_as_cm-1_and_gruneisen_parameter": [[89, -1.3], [89, -1.3], [89, -1.3], [89, -1.3], [104, 0.2], [104, 0.2], [104, 0.2], [104, 0.2], [110, 1.1], [110, 1.1], [110, 1.1], [110, 1.1], [133, 1.6], [133, 1.6], [133, 1.6], [133, 1.6], [147, 0.3], [147, 0.3], [147, 0.3], [147, 0.3], [171, 1.1], [171, 1.1], [171, 1.1], [171, 1.1], [190, 1.57], [190, 1.57], [190, 1.57], [190, 1.57], [206, 0.64], [206, 0.64], [206, 0.64], [206, 0.64], [230, 1.34], [230, 1.34], [230, 1.34], [230, 1.34], [256, 0.35], [256, 0.35], [256, 0.35], [256, 0.35], [286, 0.49], [286, 0.49], [286, 0.49], [286, 0.49], [321, 0.4], [321, 0.4], [321, 0.4], [321, 0.4], [342, 0.42], [342, 0.42], [342, 0.42], [342, 0.42], [368, 0.5], [368, 0.5], [368, 0.5], [368, 0.5], [395, 0.45], [395, 0.45], [395, 0.45], [395, 0.45], [417, 0.31], [417, 0.31], [417, 0.31], [417, 0.31], [439, 0.46], [439, 0.46], [439, 0.46], [439, 0.46], [466, 0.39], [466, 0.39], [466, 0.39], [466, 0.39], [489, 0.39], [489, 0.39], [489, 0.39], [489, 0.39], [519, 0.58], [519, 0.58], [519, 0.58], [519, 0.58], [550, 0.54], [550, 0.54], [550, 0.54], [550, 0.54], [581, 0.77], [581, 0.77], [581, 0.77], [581, 0.77], [604, 0.52], [604, 0.52], [604, 0.52], [604, 0.52], [626, 0.45], [626, 0.45], [626, 0.45], [626, 0.45], [700, 0.44], [700, 0.44], [700, 0.44], [700, 0.44], [735, 0.42], [735, 0.42], [735, 0.42], [735, 0.42], [828, 0.51], [828, 0.51], [828, 0.51], [828, 0.51], [866, 0.63], [866, 0.63], [866, 0.63], [866, 0.63], [902, 0.53], [902, 0.53], [902, 0.53], [902, 0.53], [922, 0.56], [922, 0.56], [922, 0.56], [922, 0.56], [935, 0.67], [935, 0.67], [935, 0.67], [935, 0.67], [948, 0.59], [948, 0.59], [948, 0.59], [948, 0.59], [979, 0.64], [979, 0.64], [979, 0.64], [979, 0.64], [986, 0.61], [986, 0.61], [986, 0.61], [986, 0.61], [1010, 0.48], [1010, 0.48], [1010, 0.48], [1010, 0.48], [1084, 0.5], [1084, 0.5], [1084, 0.5], [1084, 0.5], [1096, 0.39], [1096, 0.39], [1096, 0.39], [1096, 0.39], [1125, 0.32], [1125, 0.32], [1125, 0.32], [1125, 0.32], [1176, 0.36], [1176, 0.36], [1176, 0.36], [1176, 0.36]]}]}, "measured": ["Measured: volume 11.08 Å³/atom (diffraction)."], "ground_state": {"method": "r²SCAN", "program": "dft", "energy_above_hull_meV_per_atom": 0, "magnetic_order": "none"}, "notes_on_the_results": {"notes": ["The wavevectors were chosen by the learned potentials PET-OMAD and PET-OMat, which give 0.7 and 2.7 × 10⁻⁶/K for the mean coefficient at 300 K, on structures that the potentials relaxed and DFT didn't. DFT's coefficient is far from theirs, so how much is missed by sampling so few wavevectors isn't known.", "The Grüneisen parameter of each group of modes may be off by 0.4 or more.", "Modes with a negative Grüneisen parameter cancel 6% of what the rest adds to the mean coefficient.", "In DFT the crystal has no imaginary mode at the wavevectors that were calculated for these numbers, near the volume that zero-point motion gives it. It is stable throughout the zone in the learned potentials PET-OMAD and PET-OMat, on structures that the potentials relaxed and DFT didn't. But in the learned potential PET-MAD, which relaxes the structure in place of DFT, the crystal gives way to a deformation that keeps its symmetry. None of the distortions that DFT tried, which a separate search in learned potentials chose and which were frozen in with nothing relaxed, lowers its energy by as much as 0.3 meV per atom. If it has a very soft mode after all, so few wavevectors miss what that adds.", "A separate calculation of its harmonic spectrum, by frozen waves, found no imaginary mode at its own wavevectors."]}, "run_times": {"this_property": ["The learned potential PET-OMAD, relaxation, and quasi-harmonic phonons in supercells (52-atom unit cell): 15 min on 16 vCPUs (AMD EPYC).", "The learned potential PET-MAD, relaxation and elastic constants (52 atoms): 50 s on 16 vCPUs (Intel Xeon).", "The learned potential PET-OMat, relaxation, and quasi-harmonic phonons in supercells (52-atom unit cell): 10 min on 16 vCPUs (AMD EPYC).", "The learned potential PET-MAD, search for soft phonons and shears in small supercells, with nothing relaxed (52-atom unit cell, 8 irreducible q-points): 1.7 min on 4 vCPUs (Intel Xeon).", "The learned potential PET-OMat, search for soft phonons and shears in small supercells, with nothing relaxed (52-atom unit cell, 8 irreducible q-points): 75 s on 4 vCPUs (Intel Xeon).", "r²SCAN single point, 2 runs (104 atoms, 8 k-points): 29 s to 2.6 min each on 4 vCPUs.", "r²SCAN single point, 303 runs: from 12 s (52 atoms, 54 k-points) to 66 s (104 atoms, 8 k-points) on 16 vCPUs (Intel Xeon), summing to 2.6 h.", "Together these used 49 vCPU-hours."]}}